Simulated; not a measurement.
{"formula": "NbCoAs2", "space_group": "Pnma", "property": "electric field gradients and quadrupole couplings", "method": {"name": "r²SCAN", "program": "dft", "known_error": "In our tests on 74 crystals, none a known magnet or with a U, 83 quadrupole couplings lay typically 10% from the measured ones, but small ones can be far off, and in four salts with nearly degenerate d orbitals Fe's Mössbauer splittings were mostly 1.6 to 3 times too large."}, "notes": ["The gradients are for atoms at rest. Vzz is the tensor's principal value of largest size. A coupling is the size of eQVzz/h, for the isotope's tabulated quadrupole moment Q (Stone, IAEA, INDC(NDS)-0833, 2021). A site's number counts its element's sites in the structure's order.", "The gradients are those of the magnetic state, whose order, uneven filling of the orbitals or slight distortion can give a site a gradient or an asymmetry that the structure's symmetry forbids. Where it makes a site's atoms differ, the largest is given. An NQR line leaves out the hyperfine field of that order, which would split it.", "The remaining notes are on the crystal's structure and ground state.", "r²SCAN puts the magnetic metals Cr, Fe and Co too low in energy beside many of their compounds, so one that has been made can seem unstable, most of all where that element is among its competing phases.", "r²SCAN can give a metal moments that are too large, or that the real one lacks, and can choose the wrong order."], "caution": "Some of these results are doubtful; see the notes after them.", "structure": {"cell": {"a": 5.581, "b": 3.493, "c": 12.538}, "sites": [["Nb", "4c", 0.0027, 0.25, 0.1722], ["Co", "4c", 0.0112, 0.25, 0.4125], ["As", "4c", 0.1475, 0.25, 0.6885], ["As", "4c", 0.2058, 0.25, 0.9621]], "relaxed_in": "r²SCAN", "starting_structure": "a calculated one from the Open Quantum Materials Database"}, "values": {"sites": {"Nb": {"Vzz_1e21_V_per_m2": -3.36, "asymmetry": 0.18, "isotope": "93Nb", "quadrupole_coupling_size_MHz": 26.0, "highest_NQR_line_MHz": 4.33}, "Co": {"Vzz_1e21_V_per_m2": -1.21, "asymmetry": 0.46, "isotope": "59Co", "quadrupole_coupling_size_MHz": 12.3, "highest_NQR_line_MHz": 2.58}, "As1": {"Vzz_1e21_V_per_m2": 5.91, "asymmetry": 0.97, "Vzz_axis": "at 48° to its shortest bond (to Co)", "isotope": "75As", "quadrupole_coupling_size_MHz": 44.4, "highest_NQR_line_MHz": 25.4}, "As2": {"Vzz_1e21_V_per_m2": 11.1, "asymmetry": 0.88, "Vzz_axis": "at 77° to its shortest bond (to Co)", "isotope": "75As", "quadrupole_coupling_size_MHz": 83.8, "highest_NQR_line_MHz": 47.0}}}, "ground_state": {"method": "r²SCAN", "program": "dft", "energy_above_hull_meV_per_atom": 42, "magnetic_order": "antiferromagnetic"}, "notes_on_the_results": {"notes": ["By Löwdin's projections, As1's p orbital along the axis of Vzz holds 1.15 electrons, and the two across it 1.22 each on average; As2's p orbital along the axis of Vzz holds 1.12 electrons, and the two across it 1.25 each on average. These counts move charge from anions to cations, so they compare only between sites with like neighbours, and to about 0.03 electron. In our tests an imbalance of under 0.2 electron followed the gradient poorly.", "At Nb and Co, a coarser mesh of k-points may change the gradient by up to a quarter, or by 0.04 × 10²¹ V/m² where it is small.", "Where the asymmetry is near 1, Vzz's sign and axis say little."]}, "run_times": {"this_property": ["r²SCAN single point with electric field gradients, 2 runs (32 atoms, spin-polarised): 97 s (120 k-points) and 3.4 min (210 k-points) on 16 vCPUs (Intel Xeon).", "r²SCAN single point (32 atoms, 192 k-points, spin-polarised): 11 min on 16 vCPUs (Intel Xeon).", "Together these used 4.4 vCPU-hours."]}}